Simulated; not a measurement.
{"formula": "KNH2SO3", "space_group": "Pbcm", "property": "Bader charges", "method": {"name": "r²SCAN, with Bader's analysis of the density", "program": "our DFT code", "known_error": "In our tests on over 100 crystals, our DFT code's and VASP's mean charges of an element differed by 0.01 e in the median, and by about 0.3 e at most, in perchlorates, where our DFT code's match a calculation with all the electrons."}, "notes": ["A Bader charge is not an oxidation state: in a salt it's usually smaller, and in an alloy it also counts how the atoms share the space.", "Our own script averages the atoms' charges, and gives any maximum of the density on a bond between two like atoms of a non-metal or metalloid to those atoms.", "The remaining notes are on the crystal's structure and ground state.", "The gap in r²SCAN is typically 20 to 30% too narrow, by our tests."], "values": {"mean_charges_e": {"K": 0.9, "N": -1.38, "H": 0.45, "S": 3.88, "O": -1.43}, "mean_basin_volumes_Å3": {"K": 19.9, "N": 15.8, "H": 3.2, "S": 4.0, "O": 18.1}}, "structure": {"cell": {"a": 5.915, "b": 8.299, "c": 8.194}, "sites": [["K", "4c", 0.1528, 0.25, 0], ["N", "4d", 0.2122, 0.6801, 0.25], ["H", "8e", 0.2638, 0.6185, 0.1489], ["S", "4d", 0.328, 0.8622, 0.25], ["O", "4d", 0.4252, 0.3472, 0.25], ["O", "8e", 0.2421, 0.5636, 0.6005]], "relaxed_in": "r²SCAN", "starting_structure": "a calculated one from the Materials Project"}, "ground_state": {"method": "r²SCAN", "program": "our DFT code", "energy_above_hull_meV_per_atom": 69, "magnetic_order": "none"}, "run_times": {"this_property": ["Our DFT code, r²SCAN single point with Bader charges (32 atoms, 120 k-points): 16 s on 16 vCPUs (AMD EPYC)."]}}